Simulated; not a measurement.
{"formula": "NpHIBr", "space_group": "R3m", "property": "effective masses", "method": {"name": "r²SCAN+rVV10 without spin–orbit coupling or phonons, as the bare bands' conductivity masses, averaged over each edge's carriers at 300 K", "program": "The DFT code and BoltzTraP2 26.3.1"}, "notes": ["A carrier's mass is the harmonic mean over directions.", "The distance to the next band is the least at one k-point, among the states within 0.1 eV of the edge.", "The masses are averaged over magnetic domains.", "The moments are held in their order, which a real crystal may have lost at 300 K. Another order, even of nearly the same energy, can halve or double a heavy mass.", "Values are capped at 50 mₑ. A heavier mass is only rough, and the interpolation's noise can make it far too light.", "The magnetic cell is 4 times as large as the crystal's primitive cell. That folds the bands, so the next band can be the same one, brought from another wavevector.", "In reality an actinide's 5f bands are much changed by spin–orbit coupling and by correlation, which are left out, so the figures for any edge that is made of them are only a rough guide.", "The remaining notes are on the crystal's structure and ground state.", "A partly filled 5f shell has several states in r²SCAN, and a calculation can end in one that is up to 0.1 eV per atom above the lowest, with another gap and another ranking of the magnetic orders.", "The ground state's moments on neptunium are the spins alone, without the orbital moments that spin–orbit coupling brings. The real moments on neptunium, and their order, may be quite different, or they may vanish.", "r²SCAN puts the filled 5f levels of neptunium too high and the empty ones too low, so the real gap may be much wider than r²SCAN's, as it was by 1.5 to 2 eV in our tests of three dioxides.", "With spin–orbit coupling a gap in r²SCAN+rVV10 is usually too narrow, so it needn't be nearer the real one than the gap without.", "r²SCAN+rVV10 can choose the wrong magnetic order, or give one to a crystal that really has none."], "caution": "Some of these results are doubtful; see the notes after them.", "values": {"electron_mass_mₑ": 15, "electron_masses_by_direction_mₑ": {"in the ab plane": 13, "along c": 20}, "electron_density_of_states_mass_mₑ": 14, "effective_density_of_conduction_states_at_300_K_per_cm3": 1.3e+21, "distance_to_the_next_conduction_band_of_its_spin_eV": 0.0, "hole_mass_mₑ": "over 50", "hole_masses_by_direction_mₑ": {"in the ab plane": "over 50", "along c": "over 50"}, "hole_density_of_states_mass_mₑ": 29, "effective_density_of_valence_states_at_300_K_per_cm3": 4e+21, "distance_to_the_next_valence_band_of_its_spin_eV": 0.0}, "structure": {"cell": {"a": 4.031, "c": 22.191}, "sites": [["Np", "3a", 0, 0, 0], ["H", "3a", 0, 0, 0.336], ["I", "3a", 0, 0, 0.7654], ["Br", "3a", 0, 0, 0.5805]], "relaxed_in": "r²SCAN+rVV10", "starting_structure": "a calculated one from the Alexandria database"}, "ground_state": {"method": "r²SCAN+rVV10", "program": "dft", "energy_above_hull_meV_per_atom": 0, "magnetic_order": "antiferromagnetic"}, "notes_on_the_results": {"notes": ["Two bands of one spin meet at the conduction bottom, to within 5 meV.", "Holes: 66 mₑ in the ab plane and 210 along c, with a harmonic mean of 85. Their density-of-states mass, with all bands and valleys, is 29.2 mₑ. At the edge's own wavevector, the next band of its spin lies 0.02 eV lower. Among the states within 0.1 eV of the edge, that vertical distance falls to zero.", "HSE06 puts a band edge in another valley, so the masses may differ from these.", "The gap of these bands, 1.78 eV, is well under HSE06's, 3.28, so their edges may be other states than the real ones, or have other shapes."], "on_the_method": {"known_error": "We have no test on magnets or on bands as narrow as its electrons' and holes', whose masses depend strongly on the functional, and whose real carriers often hop as small polarons."}}, "run_times": {"this_property": ["r²SCAN+rVV10 single point with band energies, 4 runs (16 atoms, 128 k-points, spin-polarised): from 2.7 min (bands at 46 k-points) to 9.1 min (bands at 320 k-points) on 16 vCPUs, summing to 23 min.", "BoltzTraP2, band interpolation and Boltzmann transport (16 atoms, 28 bands, 179 irreducible k-points): 9 s on 4 vCPUs (AMD EPYC).", "Together these used 6.1 vCPU-hours."]}}